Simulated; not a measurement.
{"formula": "Cs2Y2UTe6", "space_group": "C2/m", "property": "altermagnetism and spin splitting", "method": {"name": "r²SCAN+rVV10", "program": "dft", "known_error": "Its classing of a given order agreed with a second analysis for all 137 antiferromagnets in our tests, so it is as sure as the calculated order and structure."}, "notes": ["These values belong to the calculated collinear order, which may well not be the real one, and another order would have others.", "The values leave out spin–orbit coupling.", "The remaining notes are on the crystal's structure and ground state.", "A partly filled 5f shell has several states in r²SCAN, and a calculation can end in one that is up to 0.1 eV per atom above the lowest, with another gap and another ranking of the magnetic orders.", "The moments on uranium are the spins alone, without the orbital moment, which opposes the spin and is usually as large or larger. The real moments on uranium, and their order, may be quite different, or they may vanish.", "With moments on an open 5f shell, the gap in r²SCAN+rVV10 was typically one to two thirds of HSE06's in our tests, both without spin–orbit coupling, which may narrow them.", "With spin–orbit coupling a gap in r²SCAN+rVV10 is usually too narrow, so it needn't be nearer the real one than the gap without.", "r²SCAN+rVV10 can choose the wrong magnetic order, or give one to a crystal that really has none."], "caution": "The crystal's structure or ground state is in some doubt; see the notes after the results.", "structure": {"cell": {"a": 7.636, "b": 13.242, "c": 9.448, "beta": 105.78}, "sites": [["Cs", "4g", 0, 0.1668, 0], ["Y", "4h", 0, 0.3324, 0.5], ["U", "2c", 0, 0, 0.5], ["Te", "4i", 0.2692, 0, 0.309], ["Te", "8j", 0.2318, 0.1645, 0.6922]], "relaxed_in": "r²SCAN+rVV10", "starting_structure": "a calculated one from the Alexandria database"}, "values": {"is_altermagnet": false, "largest_spin_moment_within_a_sphere_μB": 2.16}, "ground_state": {"method": "r²SCAN+rVV10", "program": "dft", "energy_above_hull_meV_per_atom": 25, "magnetic_order": "antiferromagnetic"}, "notes_on_the_results": {"notes": ["In the calculated order, spins are opposed in 2/3 of the U–U pairs at 7.64 Å and in all at 9.45 Å. The real crystal's pattern can be another.", "It isn't an altermagnet, since a translation takes one spin's atoms to the other's, which makes the two spins' bands the same at every k-point. None of the orders that were searched is one.", "The remaining notes are on the crystal's structure and ground state.", "The ground state's band edges weren't searched for again with spin–orbit coupling, so its gap with that may be too wide."]}}